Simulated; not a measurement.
{"formula": "NiCo2SiO4", "space_group": "Cm", "property": "a calculation that gave no result", "of": {"calculation": "a switching path"}, "method": {"name": "a switching path, for the crystal as relaxed in r²SCAN+U (U = 2.4 eV on Ni and 2.3 eV on Co)", "program": "The DFT code for the ground state"}, "notes": ["The remaining notes are on the crystal's structure and ground state.", "In our tests on oxides, the gap in r²SCAN with a U missed measured ones by 0.5 eV on average, and was about as often too wide as too narrow.", "r²SCAN+U can choose the wrong magnetic order, or give one to a crystal that really has none.", "With a U, an order of the d orbitals can distort a crystal far more than it really does."], "caution": "Some of these results are doubtful; see the notes after them.", "structure": {"cell": {"a": 6.549, "b": 6.372, "c": 5.204, "beta": 123.7}, "sites": [["Ni", "2a", 0, 0, 0], ["Co", "4b", 0.0847, 0.2164, 0.6304], ["Si", "2a", 0.5774, 0, 0.1342], ["O", "2a", 0.5216, 0, 0.4004], ["O", "2a", 0.8774, 0, 0.2982], ["O", "4b", 0.4594, 0.2029, 0.9044]], "relaxed_in": "r²SCAN+U (U = 2.4 eV on Ni and 2.3 eV on Co)", "starting_structure": "a calculated one from the Alexandria database"}, "ground_state": {"method": "r²SCAN+U", "program": "dft", "energy_above_hull_meV_per_atom": 286, "magnetic_order": "ferromagnetic", "kind_of_order_is_decided_in_this_method": false}, "notes_on_the_results": {"notes": ["Those differ slightly, which adds to the error of any difference between the runs, and can by itself fail a check.", "The polarisation would be the change from a reference, a non-polar structure halfway to the reversed crystal, and each one that DFT was given couldn't be relaxed, or changed too far as it relaxed. In r²SCAN+U the crystal's own gap is only 0.12 eV, under our limit of 0.15 eV, below which a Berry phase may not be converged.", "The remaining notes are on the crystal's structure and ground state.", "The crystal's relaxation began in space group Fmm2 with 8 atoms in the primitive cell, and didn't keep that symmetry.", "The lowest calculated mixture of competing phases rests on the fitted energy of Ni, with which that metal's compounds are usually off by 0.1 eV for each of its atoms, and seldom by over 0.3. Alloys and other metal-rich compounds of Ni are left out in r²SCAN+U, and one of them might lower the mixture.", "The magnetic order is undecided, since an order that lay near or below parallel spins in rougher runs has no final run on this structure.", "The gap depends on the magnetic order: on the k-points of the final runs in r²SCAN+U, an order with opposed spins at +3.7 meV per Ni or Co atom has a gap about 0.7 eV wider than the given order's."]}, "run_times": {"this_calculation": ["r²SCAN+U relaxation, 3 runs (8 atoms, spin-polarised): from 20 s (480 k-points, 5 steps) to 65 s (245 k-points, 21 steps) on 16 vCPUs (AMD EPYC), summing to 2.3 min.", "r²SCAN+U single point (8 atoms, 1,176 k-points, spin-polarised): 16 s on 16 vCPUs (AMD EPYC).", "r²SCAN+U relaxation (8 atoms, 480 k-points, spin-polarised, 8 steps): 2.3 min on 16 vCPUs (AMD EPYC).", "r²SCAN+U single point (8 atoms, 1,176 k-points, spin-polarised): 67 s on 16 vCPUs (AMD EPYC).", "Together these used 96 vCPU-minutes."]}}